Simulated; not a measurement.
{"material": "amorphous SiO₂/largely crystalline HfO₂ with an oxide layer of 75% Po and 25% In", "family": "dipole layers between amorphous silica and largely crystalline hafnia", "design": {"dopant": "Po", "codopant": "In", "share": 25}, "added_cations_1e14_per_cm2": {"In": 1.81, "Po": 5.44}, "method": "Learned potentials made this structure. NEP89 quenched the two films, and PET-MAD relaxed them, and then, with every mass set to 25 u, melted the middle of the stack at 5000 K, held it at 3200 K for 4.5 ps, cooled it to 1400 K in 9 ps and then to 100 K, and relaxed it. r²SCAN at 500 eV (PAW, Γ point, dipole correction) then relaxed it for up to 12 steps, towards 0.12 eV/Å. Atoms tagged 0 stayed where the potentials put them, and those tagged 2 moved as one body. The undoped stacks' and crystalline oxides' values were calculated beforehand in the DFT code, with the same PAW files. A threshold shift is the vacuum step of a blank, which is the same stack with a layer of HfO₂, less this stack's.", "check_against_measurements": "This method missed its check: for six elements, differences between mean shifts were 0.32 V off, where 0.25 was allowed and predicting no change gives 0.44. That supports a large change's direction, and not its size. The other quantities are unchecked. No measured shift was compared for In. No measured shift was compared for Po.", "limits": "There is no silicon channel, gate metal or fixed charge, and the layer was put at the interface by hand. The potentials have no explicit long-range electrostatics. PET-MAD's energies favour large dipoles more than r²SCAN's do, so it probably exaggerates differences between layers. The slab's free faces can set its gap. The melt's height is fixed by an assumed volume for each oxide, which the added thickness mostly repeats.", "note": "This is one small glass. Its step scatters from glass to glass by 0.6 to 1.2 V, depending on the layer, so only the mean of many is a prediction. A state's shares are as the DFT code divides it among the atoms, and another division would give other shares.", "zero_of_the_shifts": "The blank only adds HfO₂ to HfO₂, which should shift nothing, yet its vacuum step lies 0.26 ± 0.05 V from that of the stack with no layer, for an unknown cause. So the zero of these shifts is unsure by about that much, and those from the blank were mostly more negative than the measured ones.", "threshold_shift_of_all_cells_V": {"mean": -0.716, "standard_error": 0.068, "cells": 125, "mean_from_the_stack_with_no_layer": -0.455}, "r2SCAN": {"vacuum_step_hafnia_less_silica_eV": -0.395, "slab_gap_eV": 2.354, "highest_filled_state_shares": {"O": 0.95, "Si": 0.0, "Hf": 0.05, "Po": 0.0, "In": 0.0}, "lowest_empty_state_shares": {"O": 0.48, "Si": 0.01, "Hf": 0.02, "Po": 0.48, "In": 0.01}, "threshold_shift_V": -1.301, "largest_force_left_eV_per_angstrom": 0.129, "dopants": {"In": {"effective_coordination_number": 5.05, "oxygen_bond_angstrom": 2.155, "share_of_its_oxygens_on_Si": 0.09, "share_of_its_oxygens_on_Hf": 0.82}, "Po": {"effective_coordination_number": 3.98, "oxygen_bond_angstrom": 2.113, "share_of_its_oxygens_on_Si": 0.45, "share_of_its_oxygens_on_Hf": 0.3}}, "Si_O_Si_bridges": 43, "oxygens_on_one_Si": 11, "O_O_bonds": 0}, "structure_from_the_learned_potentials": {"cell_angstrom": [10.5, 10.5, 30.0], "elements": "O O O O O Si Si O O O O O O O Si O O Si O O O Si Si Si Si O O Si O O O Si O Si O O O O O O O Si O O O Si O Si O O Si Si O O Si O Si O O Si Si O O O Si O Si O O Si O Si O O O O Hf Hf O Hf Hf O O O O O O O O Hf O O Hf Hf O Hf O Hf Hf O O O Hf O Hf Hf O Hf O Hf O O O O Hf O Hf Hf O Hf O Hf O Hf O O O O O O O O O O O O O O O Hf Hf Hf O O Po Po O O O Po Po O O O O O O O Po O O O O In Po O In", "tags": "00010000110000011110000101110100111110010010011010111110110100111001111021121221221111122221212221111121122211212212122211121112221211222121211211111111111111111111111", "positions_angstrom": [[8.595, 2.858, 5.4], [7.49, 2.323, 7.71], [4.572, 2.184, 7.995], [4.271, 8.084, 14.682], [8.938, 7.068, 8.652], [7.246, 3.088, 6.301], [4.482, 1.883, 6.406], [7.182, 4.684, 6.584], [0.348, 0.04, 12.895], [10.199, 7.543, 14.74], [0.291, 10.341, 8.065], [3.583, 8.041, 5.948], [9.866, 8.601, 6.358], [5.073, 6.066, 6.512], [10.054, 2.414, 6.002], [2.083, 0.759, 14.919], [2.282, 4.126, 12.008], [4.715, 1.729, 9.523], [4.6, 0.144, 9.735], [5.875, 2.416, 5.721], [7.478, 7.368, 6.55], [3.532, 6.531, 6.552], [8.811, 2.454, 8.632], [5.759, 8.22, 13.88], [6.568, 6.095, 7.087], [8.691, 3.762, 9.514], [1.954, 0.099, 10.294], [6.878, 0.383, 12.9], [2.935, 6.519, 8.073], [3.616, 4.938, 9.914], [10.207, 0.818, 5.664], [3.209, 9.513, 6.536], [3.509, 2.374, 10.433], [0.569, 6.165, 14.465], [10.348, 4.897, 15.086], [10.028, 9.84, 15.166], [9.038, 1.162, 9.551], [2.65, 5.409, 5.739], [6.499, 6.269, 8.708], [6.075, 2.363, 10.146], [4.184, 0.282, 6.16], [2.167, 3.931, 6.28], [1.141, 5.552, 10.085], [8.343, 9.506, 8.177], [10.048, 2.59, 7.612], [7.726, 6.766, 9.71], [5.873, 1.635, 12.646], [9.527, 10.202, 9.074], [8.204, 5.766, 10.884], [0.786, 3.398, 5.576], [3.595, 3.843, 11.085], [10.469, 9.011, 13.723], [9.782, 9.316, 10.382], [3.306, 8.684, 10.97], [0.928, 4.97, 11.615], [2.064, 4.099, 7.914], [3.235, 9.723, 9.703], [4.987, 6.521, 17.051], [1.741, 9.798, 5.94], [8.665, 4.242, 11.034], [8.673, 8.107, 7.382], [3.147, 9.31, 8.138], [10.132, 4.022, 11.663], [5.842, 9.758, 13.419], [8.523, 9.054, 11.376], [3.262, 2.797, 5.875], [2.335, 5.307, 8.985], [7.462, 8.084, 10.612], [7.657, 10.407, 11.588], [6.152, 2.891, 11.685], [5.417, 7.185, 12.696], [0.245, 10.005, 6.474], [3.966, 2.789, 24.533], [5.131, 2.816, 20.948], [5.393, 4.577, 18.977], [1.524, 2.788, 24.594], [6.597, 9.976, 18.288], [2.673, 4.538, 24.168], [9.174, 8.038, 22.579], [1.13, 9.508, 19.031], [0.085, 6.287, 23.069], [9.214, 9.793, 24.53], [8.666, 2.696, 15.713], [10.317, 6.474, 20.926], [2.955, 2.47, 19.503], [7.528, 10.114, 16.379], [2.097, 6.336, 15.042], [9.214, 2.792, 24.532], [6.772, 2.79, 24.586], [2.672, 1.038, 24.167], [6.453, 1.04, 22.768], [4.719, 6.378, 20.886], [7.919, 4.54, 24.161], [9.33, 4.34, 16.754], [1.524, 9.786, 24.592], [0.087, 2.79, 23.063], [9.176, 1.046, 22.576], [9.326, 0.996, 20.469], [4.024, 1.039, 20.463], [2.298, 7.63, 19.382], [0.18, 0.785, 18.865], [8.482, 6.186, 16.668], [2.673, 8.037, 24.169], [4.499, 5.113, 14.351], [6.855, 6.013, 18.046], [5.335, 6.29, 23.059], [6.449, 4.54, 22.77], [7.92, 8.039, 24.161], [0.261, 4.661, 18.139], [6.598, 2.848, 19.128], [3.926, 1.04, 22.582], [10.359, 9.668, 20.93], [6.773, 6.29, 24.585], [3.966, 9.792, 24.539], [8.898, 8.005, 20.416], [3.924, 8.044, 22.582], [3.99, 8.244, 20.405], [7.922, 1.04, 24.159], [1.201, 1.039, 22.778], [0.088, 9.788, 23.063], [7.579, 6.722, 19.796], [4.026, 4.515, 20.442], [6.218, 4.206, 16.487], [5.335, 2.79, 23.06], [7.97, 4.221, 18.326], [7.952, 0.836, 14.009], [0.052, 2.565, 20.869], [1.199, 4.54, 22.782], [1.526, 6.287, 24.6], [3.969, 6.29, 24.536], [7.989, 9.812, 19.745], [6.774, 9.791, 24.587], [2.674, 10.028, 20.219], [5.142, 9.814, 21.025], [9.17, 4.546, 22.577], [3.922, 4.544, 22.579], [9.214, 6.289, 24.541], [5.321, 1.072, 18.96], [1.201, 8.034, 22.78], [0.853, 6.226, 19.326], [5.335, 9.791, 23.064], [8.411, 8.228, 16.01], [0.622, 2.418, 16.677], [6.451, 8.041, 22.77], [0.058, 1.448, 14.941], [2.354, 10.194, 12.329], [1.544, 8.512, 13.275], [0.734, 6.035, 12.808], [2.216, 9.44, 17.31], [6.934, 1.606, 15.768], [4.288, 4.59, 16.304], [10.21, 7.989, 18.762], [7.052, 7.822, 14.725], [4.969, 3.98, 11.918], [4.753, 10.316, 16.427], [7.618, 3.467, 11.979], [4.958, 8.716, 18.721], [2.197, 4.925, 19.918], [3.139, 1.064, 16.678], [4.277, 2.477, 15.731], [9.173, 8.578, 12.771], [7.391, 1.518, 17.814], [7.231, 8.084, 17.617], [0.997, 2.843, 19.022], [3.486, 6.585, 13.37], [7.786, 2.2, 20.452], [3.97, 8.333, 16.859]]}, "structure_after_r2SCAN": {"cell_angstrom": [10.5, 10.5, 30.0], "elements": "O O O O O Si Si O O O O O O O Si O O Si O O O Si Si Si Si O O Si O O O Si O Si O O O O O O O Si O O O Si O Si O O Si Si O O Si O Si O O Si Si O O O Si O Si O O Si O Si O O O O Hf Hf O Hf Hf O O O O O O O O Hf O O Hf Hf O Hf O Hf Hf O O O Hf O Hf Hf O Hf O Hf O O O O Hf O Hf Hf O Hf O Hf O Hf O O O O O O O O O O O O O O O Hf Hf Hf O O Po Po O O O Po Po O O O O O O O Po O O O O In Po O In", "tags": "00010000110000011110000101110100111110010010011010111110110100111001111021121221221111122221212221111121122211212212122211121112221211222121211211111111111111111111111", "positions_angstrom": [[8.595, 2.858, 5.4], [7.49, 2.323, 7.71], [4.572, 2.184, 7.995], [4.358, 7.935, 14.748], [8.938, 7.068, 8.652], [7.246, 3.088, 6.301], [4.482, 1.883, 6.406], [7.182, 4.684, 6.584], [0.55, 0.003, 12.987], [10.281, 7.466, 14.759], [0.291, 10.341, 8.065], [3.583, 8.041, 5.948], [9.866, 8.601, 6.358], [5.073, 6.066, 6.512], [10.054, 2.414, 6.002], [2.411, 0.528, 14.982], [2.28, 4.034, 11.975], [4.743, 1.682, 9.506], [4.654, 0.096, 9.705], [5.875, 2.416, 5.721], [7.478, 7.368, 6.55], [3.532, 6.531, 6.552], [8.811, 2.454, 8.632], [5.84, 8.128, 13.928], [6.568, 6.095, 7.087], [8.681, 3.76, 9.511], [2.033, 0.014, 10.378], [6.896, 0.313, 12.958], [2.935, 6.519, 8.073], [3.614, 4.889, 9.9], [10.207, 0.818, 5.664], [3.209, 9.513, 6.536], [3.522, 2.305, 10.407], [0.63, 6.064, 14.51], [10.37, 4.819, 15.152], [10.231, 9.761, 15.225], [9.036, 1.162, 9.55], [2.65, 5.409, 5.739], [6.499, 6.269, 8.708], [6.092, 2.305, 10.162], [4.184, 0.282, 6.16], [2.167, 3.931, 6.28], [1.159, 5.549, 10.106], [8.343, 9.506, 8.177], [10.048, 2.59, 7.612], [7.73, 6.764, 9.717], [5.904, 1.58, 12.684], [9.527, 10.202, 9.074], [8.198, 5.749, 10.882], [0.786, 3.398, 5.576], [3.593, 3.772, 11.051], [10.595, 8.948, 13.75], [9.811, 9.331, 10.384], [3.424, 8.582, 10.938], [0.942, 4.919, 11.62], [2.064, 4.099, 7.914], [3.296, 9.659, 9.712], [5.117, 6.353, 17.062], [1.741, 9.798, 5.94], [8.654, 4.227, 11.036], [8.673, 8.107, 7.382], [3.147, 9.31, 8.138], [10.127, 3.999, 11.645], [5.843, 9.661, 13.41], [8.583, 9.043, 11.408], [3.262, 2.797, 5.875], [2.335, 5.307, 8.985], [7.516, 8.074, 10.643], [7.69, 10.371, 11.637], [6.159, 2.828, 11.704], [5.539, 7.032, 12.792], [0.245, 10.005, 6.474], [4.02, 2.656, 24.583], [5.186, 2.7, 20.974], [5.386, 4.42, 18.932], [1.579, 2.655, 24.644], [6.655, 9.86, 18.356], [2.728, 4.405, 24.218], [9.228, 7.904, 22.629], [1.178, 9.366, 19.08], [0.14, 6.154, 23.119], [9.269, 9.66, 24.579], [9.002, 2.443, 15.967], [10.384, 6.345, 20.955], [3.031, 2.302, 19.503], [7.786, 10.052, 16.508], [2.159, 6.2, 15.075], [9.268, 2.659, 24.582], [6.827, 2.657, 24.636], [2.727, 0.904, 24.217], [6.508, 0.907, 22.818], [4.755, 6.221, 20.901], [7.974, 4.406, 24.21], [9.267, 4.314, 16.819], [1.578, 9.653, 24.642], [0.141, 2.656, 23.113], [9.231, 0.913, 22.626], [9.377, 0.87, 20.52], [4.074, 0.894, 20.53], [2.327, 7.472, 19.458], [0.206, 0.621, 18.875], [8.502, 6.144, 16.749], [2.727, 7.903, 24.219], [4.572, 4.891, 14.438], [6.911, 5.978, 18.189], [5.389, 6.157, 23.109], [6.504, 4.407, 22.82], [7.975, 7.906, 24.211], [0.258, 4.511, 18.118], [6.67, 2.726, 19.261], [3.98, 0.907, 22.632], [10.439, 9.529, 20.958], [6.828, 6.157, 24.635], [4.021, 9.659, 24.589], [8.979, 7.909, 20.5], [3.979, 7.911, 22.632], [4.025, 8.104, 20.478], [7.977, 0.907, 24.209], [1.256, 0.906, 22.828], [0.143, 9.654, 23.112], [7.592, 6.668, 19.916], [4.05, 4.379, 20.48], [6.499, 4.042, 16.385], [5.39, 2.656, 23.11], [7.989, 4.174, 18.454], [7.984, 0.72, 14.058], [0.129, 2.412, 20.88], [1.254, 4.407, 22.832], [1.58, 6.154, 24.65], [4.023, 6.157, 24.586], [8.044, 9.691, 19.832], [6.828, 9.657, 24.637], [2.729, 9.89, 20.254], [5.186, 9.686, 21.066], [9.225, 4.413, 22.627], [3.976, 4.411, 22.629], [9.269, 6.156, 24.591], [5.357, 0.941, 19.001], [1.256, 7.901, 22.83], [0.88, 6.08, 19.348], [5.389, 9.658, 23.114], [8.525, 8.167, 16.099], [1.219, 2.096, 16.795], [6.505, 7.908, 22.82], [0.446, 1.303, 15.073], [2.508, 10.033, 12.355], [1.63, 8.387, 13.247], [0.791, 5.934, 12.853], [2.33, 9.275, 17.372], [7.184, 1.488, 15.892], [4.552, 4.356, 16.418], [10.246, 7.853, 18.778], [7.161, 7.85, 14.78], [4.955, 3.905, 11.909], [5.017, 10.056, 16.55], [7.614, 3.442, 11.978], [5.036, 8.515, 18.813], [2.231, 4.742, 19.876], [3.387, 0.837, 16.822], [4.546, 2.25, 15.909], [9.291, 8.578, 12.783], [7.478, 1.408, 17.97], [7.294, 8.009, 17.666], [1.074, 2.688, 19.029], [3.637, 6.38, 13.498], [7.855, 2.102, 20.579], [4.08, 8.15, 16.945]]}, "run_times": ["melt and quench of 2 cells with the learned potential PET-MAD, 64 runs (167 atoms): 2,156 to 4,934 s each on 4 vCPUs (AMD EPYC, Intel Xeon).", "r²SCAN relaxation, 125 runs (167 atoms): 555 to 2,486 s each on 16 vCPUs (AMD EPYC, Intel Xeon).", "HSE06 single point, 4 runs (167 atoms): 668 to 1,699 s each on 16 vCPUs (AMD EPYC, Intel Xeon)."]}